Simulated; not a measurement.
{"formula": "Sc2SbS", "space_group": "R3m", "property": "Mössbauer parameters", "of": {"nucleus": "121Sb"}, "method": {"name": "r²SCAN", "program": "dft", "known_error": "In our tests its isomer shifts missed 16 measured ones by 0.5 mm/s on average, and its quadrupole couplings missed 83 measured ones of various elements, three of them Sb's, by 10% in the median."}, "notes": ["The parameters are for atoms at rest. Velocities are for the γ ray of 37.13 keV. The coupling is eQVzz, for the ground level's tabulated quadrupole moment Q of −543 mb (Stone, IAEA, INDC(NDS)-0833, 2021).", "The isomer shift is against InSb, from the density at the nucleus by a straight line that is fitted to the measured shifts of 16 sites. In our tests that line put InSb itself at +0.47 mm/s, and not at zero. How well it ranks similar crystals hasn't been tested.", "Spin–orbit coupling is left out, which can move the gradients at and beside Sb. In our tests it moved some heavy elements' by next to nothing, and Bi's in Bi₂Se₃ by over half."], "caution": "The crystal's structure or ground state is in some doubt; see the notes after the results.", "values": {"sites": {"Sb": {"isomer_shift_mm_per_s": 1.13, "quadrupole_coupling_mm_per_s": 1.74, "Vzz_1e21_V_per_m2": -3.97, "asymmetry": 0, "Vzz_axis": "along c"}}}, "structure": {"cell": {"a": 3.821, "c": 20.301}, "sites": [["Sc", "3a", 0, 0, 0], ["Sc", "3a", 0, 0, 0.1879], ["Sb", "3a", 0, 0, 0.4268], ["S", "3a", 0, 0, 0.5972]], "relaxed_in": "r²SCAN", "starting_structure": "a calculated one from the Alexandria database"}, "ground_state": {"method": "r²SCAN", "program": "dft", "energy_above_hull_meV_per_atom": 129, "magnetic_order": "none"}, "notes_on_the_results": {"notes": ["By Löwdin's projections, Sb's valence shell holds 1.60 s and 3.98 p electrons, of which the p orbital along the axis of Vzz holds 1.38 electrons, and the two across it 1.30 each on average. These counts move charge from anions to cations, so they compare only between sites with like neighbours, and to about 0.03 electron. In our tests an imbalance of under 0.2 electron followed the gradient poorly. In a few test crystals an s electron was worth about −19 mm/s of shift, and a p electron +1.", "The remaining notes are on the crystal's structure and ground state.", "The crystal lies 129 meV per atom above another structure of this formula, one from OQMD in space group Pnma."]}, "run_times": {"this_property": ["r²SCAN single point with electric field gradients, 2 runs (4 atoms): 14 s (5,324 k-points) and 36 s (13,500 k-points) on 16 vCPUs (Intel Xeon).", "r²SCAN single point (4 atoms, 2,916 k-points): 16 s on 4 vCPUs (AMD EPYC).", "Together these used 14 vCPU-minutes."]}}